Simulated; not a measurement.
{"formula": "Nb2V5W4", "space_group": "P-1", "property": "Bader charges", "method": {"name": "r²SCAN, with Bader's analysis of the density", "program": "our DFT code", "known_error": "In our tests on over 100 crystals, our DFT code's and VASP's mean charges of an element differed by 0.01 e in the median, and by about 0.3 e at most, in perchlorates, where our DFT code's match a calculation with all the electrons."}, "notes": ["Sites are numbered by element in the order of the structure's list, and are given only where an element's atoms differ by 0.05 e or more.", "A Bader charge is not an oxidation state: in a salt it's usually smaller, and in an alloy it also counts how the atoms share the space.", "Our own script averages the atoms' charges, and gives any maximum of the density on a bond between two like atoms of a non-metal or metalloid to those atoms.", "Electrons between the atoms, as in an electride, count as an atom's unless the density has a maximum there.", "The values leave out spin–orbit coupling."], "structure": {"cell": {"a": 2.724, "b": 6.716, "c": 9.209, "alpha": 92.29, "beta": 95.25, "gamma": 97.59}, "sites": [["Nb", "2i", 0.0871, 0.8187, 0.4499], ["V", "1a", 0, 0, 0], ["V", "2i", 0.375, 0.2687, 0.8258], ["V", "2i", 0.4447, 0.0867, 0.2595], ["W", "2i", 0.1877, 0.6409, 0.9132], ["W", "2i", 0.2668, 0.4512, 0.3564]], "relaxed_in": "r²SCAN", "starting_structure": "a calculated one from the Alexandria database"}, "values": {"mean_charges_e": {"Nb": 0.14, "V": 0.42, "W": -0.59}, "charges_of_unlike_sites_e": {"V1": 0.4, "V2": 0.47, "V3": 0.37, "W1": -0.64, "W2": -0.54}, "mean_basin_volumes_Å3": {"Nb": 16.1, "V": 12.2, "W": 18.2}}, "ground_state": {"method": "r²SCAN", "program": "our DFT code", "energy_above_hull_meV_per_atom": 80, "magnetic_order": "none"}, "run_times": {"this_property": ["Our DFT code, r²SCAN single point with Bader charges (11 atoms, 576 k-points): 24 s on 16 vCPUs (AMD EPYC)."]}}